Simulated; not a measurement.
{"formula": "La6NiIr2", "space_group": "P2_1/c", "property": "orbital make-up of the electronic states", "method": {"name": "r²SCAN, with Löwdin's projections of the states", "program": "our DFT code", "known_error": "In our tests on 61 crystals, our DFT code and VASP agreed within 0.05 eV on a centre and 1 point on a share nine times in ten, but another choice of orbitals often changes a share by 10 to 60% of itself, and typically moves a centre by 0.1 eV, or by 0.3 for an early metal's d and 0.7 for a metal's p."}, "notes": ["Our DFT code projects the states on free atoms' orbitals, made orthogonal by Löwdin's method, and our own script averages over energy, so counts and shares are approximate.", "A shell's centre is the mean energy of the middle 80% of its filled states, over all its element's atoms, and its marks are the means around their 10% and 90% points. Its count includes its share of the bonds, so a formally empty shell has one too.", "Energies are from the Fermi level, and states are counted down to −12 eV, or −17 for La 5d. A shell may have gaps between its marks, so its centre is a mean and needn't be a level. Weight in a distant band can pull a mark far out, and the centre too.", "Densities of states are of both spins, and are converged to about 5%, except beside narrow peaks and in dips. Those at the Fermi level are averaged over about 0.1 eV, so beside a steep edge they take in its tail.", "The rest of the states lies in shells that aren't named, such as most elements' outer s, or in no orbital, as between the atoms. Most metals' empty p shells aren't projected on, so their neighbours' counts and shares take in part of that weight.", "The d shell of La is wide enough to take in part of the neighbours' states, so its weight in the filled states and at the Fermi level can be too high.", "The f shell of La is empty in the free atom, so its count is mixed in from other states, and its weight in the filled states and at the Fermi level depends much on the projection.", "These states are calculated without spin–orbit coupling, which would split Ir 5d."], "values": {"filled_shells": {"La 5d": {"electrons_per_atom": 2.2, "centre_eV": -1.84, "lower_mark_eV": -3.4, "upper_mark_eV": -0.2}, "La 4f": {"electrons_per_atom": 0.2, "centre_eV": -1.93, "lower_mark_eV": -3.1, "upper_mark_eV": -0.2}, "Ni 3d": {"electrons_per_atom": 8.8, "centre_eV": -2.29, "lower_mark_eV": -2.7, "upper_mark_eV": -2.0}, "Ir 5d": {"electrons_per_atom": 8.0, "centre_eV": -2.67, "lower_mark_eV": -3.2, "upper_mark_eV": -2.1}}, "states_at_the_fermi_level_per_eV_per_atom": 1.02, "mean_states_per_eV_per_atom_in_ranges_from_the_fermi_level": {"−1.5 to 0 eV": 0.72, "−0.3 to 0 eV": 0.96, "0 to 0.3 eV": 0.98, "0 to 1.5 eV": 1.32}, "shares_at_the_fermi_level_percent": {"La 5d": 71, "La 4f": 6, "Ir 5d": 5, "Ni 3d": 2, "the rest": 15}, "states_at_the_fermi_level_per_eV_per_atom_of_its_element": {"La 5d": 1.1, "La 4f": 0.096, "Ni 3d": 0.22, "Ir 5d": 0.21}}, "structure": {"cell": {"a": 6.959, "b": 7.394, "c": 12.28, "beta": 120.31}, "sites": [["La", "4e", 0.0783, 0.064, 0.2481], ["La", "4e", 0.2775, 0.6799, 0.0926], ["La", "4e", 0.3807, 0.1758, 0.0626], ["Ni", "2a", 0, 0, 0], ["Ir", "4e", 0.3275, 0.1094, 0.7856]], "relaxed_in": "r²SCAN", "starting_structure": "a calculated one from the Alexandria database"}, "ground_state": {"method": "r²SCAN", "program": "our DFT code", "energy_above_hull_meV_per_atom": 39, "magnetic_order": "none"}, "notes_on_the_results": {"notes": ["Within 1.5 eV of the Fermi level the density of states, per eV and atom and averaged over about 0.1 eV, is highest (1.72) at +1.40 eV. Within 1.5 eV of the Fermi level it is lowest (0.36) at the lower end of that range."]}, "run_times": {"this_property": ["Our DFT code, r²SCAN single point with density of states (18 atoms, 100 k-points, 630-point k-mesh for the density of states): 2.7 min on 16 vCPUs (Intel Xeon)."]}}